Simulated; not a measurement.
{"formula": "Cs2NaSbS4", "space_group": "Fddd", "property": "Mössbauer parameters", "of": {"nucleus": "121Sb"}, "method": {"name": "r²SCAN+rVV10", "program": "dft", "known_error": "In our tests its isomer shifts missed 16 measured ones by 0.5 mm/s on average, and its quadrupole couplings missed 83 measured ones of various elements, three of them Sb's, by 10% in the median."}, "notes": ["The parameters are for atoms at rest. Velocities are for the γ ray of 37.13 keV. The coupling is eQVzz, for the ground level's tabulated quadrupole moment Q of −543 mb (Stone, IAEA, INDC(NDS)-0833, 2021).", "The isomer shift is against InSb, from the density at the nucleus by a straight line that is fitted to the measured shifts of 16 sites. In our tests that line put InSb itself at +0.47 mm/s, and not at zero. How well it ranks similar crystals hasn't been tested.", "Spin–orbit coupling is left out, which can move the gradients at and beside Sb. In our tests it moved some heavy elements' by next to nothing, and Bi's in Bi₂Se₃ by over half.", "Where the asymmetry is near 1, the signs and Vzz's axis say little.", "The remaining notes are on the crystal's structure and ground state.", "The gap in r²SCAN+rVV10 is typically 20 to 30% too narrow, by our tests."], "values": {"sites": {"Sb": {"isomer_shift_mm_per_s": 3.03, "quadrupole_coupling_mm_per_s": 0.78, "Vzz_1e21_V_per_m2": 1.78, "asymmetry": 0.98}}}, "structure": {"origin_choice": 2, "cell": {"a": 6.418, "b": 13.749, "c": 24.797}, "sites": [["Cs", "16g", 0.125, 0.125, 0.3026], ["Na", "8a", 0.125, 0.125, 0.125], ["Sb", "8b", 0.125, 0.125, 0.625], ["S", "32h", 0.0848, 0.2734, 0.8219]], "relaxed_in": "r²SCAN+rVV10", "starting_structure": "a calculated one from the Alexandria database"}, "ground_state": {"method": "r²SCAN+rVV10", "program": "dft", "energy_above_hull_meV_per_atom": 80, "magnetic_order": "none"}, "notes_on_the_results": {"notes": ["At Sb the asymmetry is so near 1 that the quadrupole coupling and Vzz have no sign.", "By Löwdin's projections, Sb's valence shell holds 1.31 s and 2.54 p electrons, of which the p orbital along the axis of Vzz holds 0.84 electrons, and the two across it 0.85 each on average. These counts move charge from anions to cations, so they compare only between sites with like neighbours, and to about 0.03 electron. In our tests an imbalance of under 0.2 electron followed the gradient poorly. In a few test crystals an s electron was worth about −19 mm/s of shift, and a p electron +1."]}, "run_times": {"this_property": ["r²SCAN+rVV10 single point with electric field gradients (16 atoms, 80 k-points): 15 s on 16 vCPUs (Intel Xeon).", "r²SCAN+rVV10 single point (16 atoms, 80 k-points): 22 s on 16 vCPUs (Intel Xeon).", "Together these used 9.9 vCPU-minutes."]}}